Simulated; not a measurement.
{"formula": "NaSr2NpTe4", "space_group": "P2/m", "property": "relaxed structure and formation energy", "method": {"name": "r²SCAN+rVV10", "program": "dft", "known_error": "On compounds of Pa to Cm in our tests, with or without rVV10, it missed over 50 measured formation enthalpies by 0.07 to 0.08 eV per atom and 147 volumes by 2.2% on average."}, "notes": ["A learned potential took the relaxation's first steps, and DFT finished it. No distortion of lower symmetry was looked for, except any that an order of spins or orbitals brings, so the crystal may be unstable against one.", "The values with spin–orbit coupling rest on a further run, with no atom moved and the spins started along c. All the others leave it out. With Pa to Cm we haven't tested the coupling's effect on the formation energy against measurement, and it can differ much between functionals and between programs.", "The hull is built from a list of measured and predicted phases of these elements, in the same method. Most of those were relaxed by a learned potential and then loosely by DFT, which in a few left the potential's cell as it was.", "In our tests the cohesive energies of Th to Cm missed by up to 1 eV per atom.", "A label such as Sr1 counts that element's sites, in the structure's order.", "The formation energy is relative to bcc Na, fcc Sr (ferromagnetic in r²SCAN+rVV10, unlike the real metal; the moments lower that metal by about 8 meV per Sr atom), α-Np and trigonal Te.", "Our list of phases has no other structure of this formula, so none was compared.", "A partly filled 5f shell has several states in r²SCAN, and a calculation can end in one that is up to 0.1 eV per atom above the lowest, with another gap and another ranking of the magnetic orders.", "The moments on neptunium are the spins alone, without the orbital moment, which opposes the spin and is usually as large or larger. The real moments on neptunium, and their order, may be quite different, or they may vanish.", "Neptunium has no stable isotope, so this crystal is radioactive.", "Its gap is called direct or indirect in the zone of the magnetic cell, which is twice as large as the crystal's primitive cell and folds its bands.", "With moments on an open 5f shell, the gap in r²SCAN+rVV10 was typically one to two thirds of HSE06's in our tests, both without spin–orbit coupling, which may narrow them.", "With spin–orbit coupling a gap in r²SCAN+rVV10 is usually too narrow, so it needn't be nearer the real one than the gap without.", "r²SCAN+rVV10 can choose the wrong magnetic order, or give one to a crystal that really has none."], "values": {"formation_energy_eV_per_atom": -1.659, "energy_above_hull_meV_per_atom": 30, "cohesive_energy_eV_per_atom": 4.15, "band_gap_eV": 1.01, "gap_is_direct": true, "least_direct_gap_eV": 1.01, "density_g_per_cm3": 5.66, "volume_Å3_per_atom": 34.67, "magnetic_order": "antiferromagnetic", "kind_of_order_is_decided_in_this_method": true, "net_moment_μB_per_formula_unit": 0.0, "formation_energy_with_spin_orbit_eV_per_atom": -1.624, "band_gap_with_spin_orbit_eV": 0.79, "dimensions_of_bonding": 3, "is_polar": false, "nearest_neighbours_Å": {"Np–Te": 3.15, "Na–Te": 3.2, "Sr–Te": 3.28}, "neighbours": {"Na": "6 Te (2 at 3.20 and 4 at 3.25 Å) [NaTe₆ octahedron]", "Sr1": "6 Te (2 at 3.33 and 4 at 3.34 Å) [SrTe₆ octahedron]", "Sr2": "6 Te (2 at 3.28 and 4 at 3.29 Å) [SrTe₆ octahedron]", "Np": "6 Te (2 at 3.15 and 4 at 3.20 Å) [NpTe₆ octahedron]", "Te1": "1 Na at 3.20 Å, 2 Np at 3.20 Å and 3 Sr (1 at 3.28 and 2 at 3.34 Å)", "Te2": "1 Np at 3.15 Å, 2 Na at 3.25 Å and 3 Sr (2 at 3.29 and 1 at 3.33 Å)"}, "lowest_mixture_of_other_formulas": [{"formula": "SrTe", "space_group": "Fm-3m", "share_of_atoms": 0.5, "formation_energy_eV_per_atom": -2.04, "structure_is_from": "the Materials Project"}, {"formula": "NaNpTe2", "space_group": "R-3m", "share_of_atoms": 0.5, "formation_energy_eV_per_atom": -1.338, "structure_is_from": "Alexandria"}], "energy_above_that_mixture_meV_per_atom": 30}, "structure": {"cell": {"a": 7.966, "b": 4.621, "c": 7.964, "beta": 108.91}, "sites": [["Na", "1a", 0, 0, 0], ["Sr", "1e", 0.5, 0.5, 0], ["Sr", "1g", 0.5, 0, 0.5], ["Np", "1f", 0, 0.5, 0.5], ["Te", "2m", 0.2363, 0, 0.7428], ["Te", "2n", 0.2402, 0.5, 0.2534]], "relaxed_in": "r²SCAN+rVV10", "before_relaxation": {"source": "a calculated one from the Alexandria database", "space_group": "P2/m", "cell": {"a": 7.984, "b": 4.638, "c": 8.042, "beta": 108.9}, "sites": [["Na", "1a", 0, 0, 0], ["Sr", "1e", 0.5, 0.5, 0], ["Sr", "1g", 0.5, 0, 0.5], ["Np", "1f", 0, 0.5, 0.5], ["Te", "2m", 0.2333, 0, 0.7395], ["Te", "2n", 0.2386, 0.5, 0.2552]]}}, "notes_on_the_results": {"notes": ["Through its 6 Te, Na shares edges with 2 Na, 6 Sr and 4 Np, and corners with 6 Sr. Through its 6 Te, Sr1 shares edges with 4 Na, 6 Sr and 2 Np, and corners with 6 Np. Through its 6 Te, Sr2 shares edges with 2 Na, 6 Sr and 4 Np, and corners with 6 Na. Through its 6 Te, Np shares edges with 4 Na, 6 Sr and 2 Np, and corners with 6 Sr."]}, "run_times": {"relaxation_and_ground_state": ["The learned potential PET-OMat, first guess at the structure, which DFT may not use (8 atoms): 7 s on 4 vCPUs (Intel Xeon).", "r²SCAN+rVV10 single point, 4 runs (8 atoms, spin-polarised): from 62 s to 86 s (both of those: 80 k-points, light settings) on 4 vCPUs (Intel Xeon), summing to 5.1 min.", "r²SCAN+rVV10 single point, 10 runs (spin-polarised): from 23 s (16 atoms, 40 k-points, light settings) to 2.0 min (16 atoms, 64 k-points) on 16 vCPUs (Intel Xeon), summing to 6.8 min.", "r²SCAN+rVV10 relaxation (8 atoms, 80 k-points, spin-polarised, 5 steps): 1.7 min on 16 vCPUs (Intel Xeon).", "r²SCAN+rVV10 single point with band energies, 5 runs (16 atoms, spin-polarised): from 73 s (64 k-points, bands at 15 k-points) to 2.1 min (64 k-points, bands at 10 k-points) on 16 vCPUs (Intel Xeon), summing to 8.5 min.", "r²SCAN+rVV10+SOC single point with band energies, 2 runs (16 atoms, 16 k-points): 42 min (bands at 10 k-points) and 52 min (with a search for the band edges over many further k-points) on 16 vCPUs (Intel Xeon).", "Together these used 30 vCPU-hours."]}}